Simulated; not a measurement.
{"formula": "LiSrTiF6", "space_group": "Cc", "property": "orbital make-up of the electronic states", "method": {"name": "r²SCAN+U (U = 1.4 eV on Ti), with Löwdin's projections of the states", "program": "our DFT code", "known_error": "In our tests on eleven compounds of Cr to Ni, VASP's U, which acts on other orbitals than our DFT code's, gave the d states 1 to 9 points more of the valence edge, in one made the lowest empty state another band's, and moved the d states' centre up by up to 0.4 eV and the anion's p down by up to 0.6 in the five where those were compared, while another choice of orbitals often changes a share by 10 to 60% of itself."}, "notes": ["Our DFT code projects the states on free atoms' orbitals, made orthogonal by Löwdin's method, and our own script averages over energy, so counts and shares are approximate.", "A shell's centre is the mean energy of the middle 80% of its filled states, over all its element's atoms, and its marks are the means around their 10% and 90% points. Its count includes its share of the bonds, so a formally empty shell has one too.", "What a shell has below the lowest energy that is counted, as in the 2s bands of N, O and F, is left out, so its count can be short.", "Energies are from the valence-band top, and states are counted down to −12 eV. A shell may have gaps between its marks, so its centre is a mean and needn't be a level. Weight in a distant band can pull a mark far out, and the centre too.", "The U lowers the filled states of the shell that it acts on and raises the empty ones, so these figures depend on its size.", "The shares of the highest filled and the lowest empty state are means over any states that are degenerate with them. Those within 0.3 eV can differ, since a flatter band nearby can outweigh that state.", "The rest of the states lies in shells that aren't named, such as most elements' outer s, or in no orbital, as between the atoms. Most metals' empty p shells aren't projected on, so their neighbours' counts and shares take in part of that weight.", "The empty d shell of Sr is projected on for the shares, and not for the counts.", "The d shell of Sr is wide enough to take in part of the neighbours' states, so its weight in the filled states can be too high.", "The remaining notes are on the crystal's structure and ground state.", "In our tests on five chlorides and bromides, the gap in r²SCAN with a U was up to 1.5 eV too narrow. We have tested no fluoride, whose gap may be several eV too narrow.", "r²SCAN+U can choose the wrong magnetic order, or give one to a crystal that really has none.", "A U can give moments to a compound with one d electron that really has none, as it does the metal SrVO₃, and VO₂, whose ions really pair.", "With a U, an order of the d orbitals can distort a crystal far more than it really does."], "caution": "The crystal's structure or ground state is in some doubt; see the notes after the results.", "values": {"filled_shells": {"Ti 3d": {"electrons_per_atom": 1.9, "centre_eV": -3.69, "lower_mark_eV": -6.9, "upper_mark_eV": 0.0}, "F 2p": {"electrons_per_atom": 5.7, "centre_eV": -5.71, "lower_mark_eV": -6.8, "upper_mark_eV": -4.8}}, "shares_within_0.3_eV_of_the_valence_band_top_percent": {"Ti 3d": 85, "F 2p": 14, "the rest": 1}, "shares_within_0.3_eV_of_the_conduction_band_bottom_percent": {"Ti 3d": 89, "F 2p": 9, "the rest": 2}, "shares_of_the_highest_filled_state_percent": {"Ti 3d": 85, "F 2p": 12, "Sr 4d": 1, "the rest": 1}, "shares_of_the_lowest_empty_state_percent": {"Ti 3d": 89, "F 2p": 9, "the rest": 2}, "other_spins_edge_below_the_valence_band_top_eV": 4.63, "other_spins_edge_above_the_conduction_band_bottom_eV": 0.65, "top_and_bottom_have_opposite_spins": false}, "structure": {"cell": {"a": 5.27, "b": 9.037, "c": 10.442, "beta": 90.26}, "sites": [["Li", "4a", 0, 0.1698, 0], ["Sr", "4a", 0.0103, 0.4991, 0.2497], ["Ti", "4a", 0.0074, 0.1662, 0.4999], ["F", "4a", 0.1443, 0.0062, 0.6031], ["F", "4a", 0.1877, 0.3158, 0.6079], ["F", "4a", 0.1916, 0.3183, 0.1046], ["F", "4a", 0.3204, 0.1779, 0.394], ["F", "4a", 0.3334, 0.1874, 0.8961], ["F", "4a", 0.3714, 0.4984, 0.3939]], "relaxed_in": "r²SCAN+U (U = 1.4 eV on Ti)", "starting_structure": "a calculated one from the Materials Project"}, "ground_state": {"method": "r²SCAN+U", "program": "our DFT code", "energy_above_hull_meV_per_atom": 18, "magnetic_order": "ferromagnetic", "kind_of_order_is_decided_in_this_method": false}, "notes_on_the_results": {"notes": ["The remaining notes are on the crystal's structure and ground state.", "The crystal's relaxation began in space group P-31c with 18 atoms in the primitive cell, and didn't keep that symmetry.", "The magnetic order is undecided, since the lowest states are too close to rank with confidence.", "The electrons with a U may settle in several states, and this is the lowest that a search found in this cell."]}, "run_times": {"this_property": ["Our DFT code, r²SCAN+U single point with density of states, 2 runs (18 atoms, 108 k-points, 864-point k-mesh for the density of states, spin-polarised): 2.2 to 3.3 min each on 16 vCPUs.", "Of these, the runs added for the analysis of the shells (methods run: r²SCAN+U) used 36 vCPU-minutes.", "Of these, the runs added for the analysis of the band edges (methods run: r²SCAN+U) used 53 vCPU-minutes.", "A calculation may also rest on runs that weren't added for it."]}}